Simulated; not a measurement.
{"formula": "Mo3Te4Se2", "space_group": "P3m1", "property": "relaxed structure and formation energy", "method": {"name": "r²SCAN+rVV10", "program": "dft", "known_error": "On layered crystals in our tests, it missed measured formation enthalpies by 0.08 eV per atom and volumes by 1.9% on average. Its competing phases and elements may have used any of our builds. Put on one zero, their energies agreed within 0.13 meV per atom in nine of ten, but about one magnetic run in fifty ended in another state."}, "notes": ["A learned potential took the relaxation's first steps, and DFT finished it. No distortion of lower symmetry was looked for, except any that an order of spins or orbitals brings, so the crystal may be unstable against one.", "The values with spin–orbit coupling rest on a further run, with no atom moved. All the others leave it out.", "The hull is built from a list of measured and predicted phases of these elements, in the same method. Most of those were relaxed by a learned potential and then loosely by DFT, which in a few left the potential's cell as it was.", "In our tests the cohesive energies of 22 transition metals missed by 0.4 eV per atom on average, and a compound carries its elements' errors in proportion.", "A label such as Mo1 counts that element's sites, in the structure's order.", "The formation energy is relative to bcc Mo, trigonal Te and trigonal Se."], "caution": "Some of these results are doubtful; see the notes after them.", "structure": {"cell": {"a": 3.457, "c": 21.417}, "sites": [["Mo", "1a", 0, 0, 0], ["Mo", "1a", 0, 0, 0.3479], ["Mo", "1b", "1/3", "2/3", 0.6648], ["Te", "1a", 0, 0, 0.5795], ["Te", "1a", 0, 0, 0.7501], ["Te", "1b", "1/3", "2/3", 0.0853], ["Te", "1b", "1/3", "2/3", 0.9147], ["Se", "1b", "1/3", "2/3", 0.2728], ["Se", "1b", "1/3", "2/3", 0.4232]], "relaxed_in": "r²SCAN+rVV10", "before_relaxation": {"source": "a calculated one from the Alexandria database", "space_group": "P3m1", "cell": {"a": 3.474, "c": 22.651}, "sites": [["Mo", "1a", 0, 0, 0], ["Mo", "1a", 0, 0, 0.3489], ["Mo", "1b", "1/3", "2/3", 0.6666], ["Te", "1a", 0, 0, 0.5853], ["Te", "1a", 0, 0, 0.7479], ["Te", "1b", "1/3", "2/3", 0.0813], ["Te", "1b", "1/3", "2/3", 0.9187], ["Se", "1b", "1/3", "2/3", 0.2772], ["Se", "1b", "1/3", "2/3", 0.4206]]}}, "values": {"formation_energy_eV_per_atom": -0.417, "energy_above_hull_meV_per_atom": 38, "cohesive_energy_eV_per_atom": 4.13, "band_gap_eV": 0.38, "gap_is_direct": true, "least_direct_gap_eV": 0.38, "density_g_per_cm3": 7.16, "volume_Å3_per_atom": 24.63, "magnetic_order": "none", "formation_energy_with_spin_orbit_eV_per_atom": -0.41, "band_gap_with_spin_orbit_eV": 0.3, "least_direct_gap_with_spin_orbit_eV": 0.3, "dimensions_of_bonding": 2, "is_polar": true, "nearest_neighbours_Å": {"Mo–Se": 2.56, "Mo–Te": 2.71}, "neighbours": {"Mo1 and Mo3": "6 Te at 2.71 Å [MoTe₆ trigonal prism]", "Mo2": "6 Se at 2.56 Å [MoSe₆ trigonal prism]", "Te1, Te2, Te3 and Te4": "3 Mo at 2.71 Å", "Se1 and Se2": "3 Mo at 2.56 Å"}, "shortest_distances_of_other_pairs_Å": {"Mo–Mo": 3.46}, "lowest_mixture_of_other_formulas": [{"formula": "MoTe2", "space_group": "P6_3/mmc", "share_of_atoms": 0.667, "formation_energy_eV_per_atom": -0.306, "structure_is_from": "the Materials Project"}, {"formula": "MoSe2", "space_group": "R3m", "share_of_atoms": 0.333, "formation_energy_eV_per_atom": -0.754, "structure_is_from": "the Materials Project"}], "energy_above_that_mixture_meV_per_atom": 38}, "notes_on_the_results": {"notes": ["With a gap as narrow as this crystal's, r²SCAN+rVV10 can put the wrong valley lowest, as it does in Ge.", "In a separate calculation of its elastic constants at 0 K, a strain lowered the structure's energy, so it came out mechanically unstable. These values are for it undistorted.", "Through their 6 Te, Mo1 and Mo3 each share edges with 6 Mo. Through its 6 Se, Mo2 shares edges with 6 Mo.", "The strongest bonds, judged by their lengths, form layers, and the shortest contact between those is Te–Se at 3.90 Å.", "Another structure of this formula, one from the Materials Project in space group P-6m2, is level with the crystal, and has nearly the same volume.", "No moments survive from a start with parallel spins.", "The band gap is direct, at H. The conduction bands are as low at K, to within 0.01 eV.", "Spin–orbit coupling changes the gap by at most a third, and on average narrows the direct gaps by under a third of the least one, so the bands are taken not to be inverted by it.", "In r²SCAN+rVV10, a gap as narrow as this crystal's is often half the real one, or less."]}, "run_times": {"relaxation_and_ground_state": ["The learned potential PET-MAD, first guess at the structure, which DFT may not use (9 atoms): 11 s on 4 vCPUs (Intel Xeon).", "r²SCAN+rVV10 single point, 5 runs (9 atoms): from 11 s (98 k-points, light settings) to 24 s (98 k-points, spin-polarised, light settings) on 4 vCPUs (AMD EPYC), summing to 89 s.", "r²SCAN+rVV10 relaxation, 2 runs (9 atoms): 11 s (225 k-points, 2 steps) and 15 s (144 k-points, 6 steps) on 16 vCPUs (AMD EPYC).", "r²SCAN+rVV10 single point with band energies (9 atoms, 144 k-points, bands at 78 k-points): 13 s on 16 vCPUs (AMD EPYC).", "r²SCAN+rVV10 single point with band energies (9 atoms, 144 k-points, bands at 14 k-points): 17 s on 4 vCPUs (AMD EPYC).", "r²SCAN+rVV10+SOC single point with band energies, 2 runs (9 atoms, 98 k-points): 17 s (bands at 10 k-points) and 18 s (with a search for the band edges over many further k-points) on 16 vCPUs (AMD EPYC).", "Together these used 28 vCPU-minutes."]}}